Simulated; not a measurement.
{"material": "amorphous SiO₂/largely crystalline HfO₂ with an oxide layer of 75% Sc and 25% Zr", "family": "dipole layers between amorphous silica and largely crystalline hafnia", "design": {"dopant": "Sc", "codopant": "Zr", "share": 25}, "added_cations_1e14_per_cm2": {"Sc": 5.44, "Zr": 1.81}, "method": "Learned potentials made this structure. NEP89 quenched the two films, and PET-MAD relaxed them, and then, with every mass set to 25 u, melted the middle of the stack at 5000 K, held it at 3200 K for 4.5 ps, cooled it to 1400 K in 9 ps and then to 100 K, and relaxed it. r²SCAN at 500 eV (PAW, Γ point, dipole correction) then relaxed it for up to 12 steps, towards 0.12 eV/Å. Atoms tagged 0 stayed where the potentials put them, and those tagged 2 moved as one body. The undoped stacks' and crystalline oxides' values were calculated beforehand in the DFT code, with the same PAW files. A threshold shift is the vacuum step of a blank, which is the same stack with a layer of HfO₂, less this stack's.", "check_against_measurements": "This method missed its check: for six elements, differences between mean shifts were 0.32 V off, where 0.25 was allowed and predicting no change gives 0.44. That supports a large change's direction, and not its size. The other quantities are unchecked. Measured with Sc alone, in other stacks: −0.05 V for a whole film of its oxide, with fixed charge taken out (Adachi et al., ECS Transactions 11(4), 157, 2007). No measured shift was compared for Zr.", "limits": "There is no silicon channel, gate metal or fixed charge, and the layer was put at the interface by hand. The potentials have no explicit long-range electrostatics. PET-MAD's energies favour large dipoles more than r²SCAN's do, so it probably exaggerates differences between layers. The slab's free faces can set its gap. The melt's height is fixed by an assumed volume for each oxide, which the added thickness mostly repeats.", "note": "This is one small glass. Its step scatters from glass to glass by 0.6 to 1.2 V, depending on the layer, so only the mean of many is a prediction. A state's shares are as the DFT code divides it among the atoms, and another division would give other shares.", "zero_of_the_shifts": "The blank only adds HfO₂ to HfO₂, which should shift nothing, yet its vacuum step lies 0.26 ± 0.05 V from that of the stack with no layer, for an unknown cause. So the zero of these shifts is unsure by about that much, and those from the blank were mostly more negative than the measured ones. This layer's mean shift is negative from the blank and positive from the stack with no layer, so the calculation doesn't show which way it moves a threshold.", "threshold_shift_of_all_cells_V": {"mean": -0.124, "standard_error": 0.065, "cells": 127, "mean_from_the_stack_with_no_layer": 0.14}, "r2SCAN": {"vacuum_step_hafnia_less_silica_eV": -0.769, "slab_gap_eV": 4.017, "highest_filled_state_shares": {"O": 0.95, "Si": 0.0, "Hf": 0.05, "Sc": 0.0, "Zr": 0.01}, "lowest_empty_state_shares": {"O": 0.31, "Si": 0.02, "Hf": 0.13, "Sc": 0.48, "Zr": 0.06}, "threshold_shift_V": -1.136, "largest_force_left_eV_per_angstrom": 0.103, "dopants": {"Sc": {"effective_coordination_number": 4.82, "oxygen_bond_angstrom": 2.067, "share_of_its_oxygens_on_Si": 0.48, "share_of_its_oxygens_on_Hf": 0.57}, "Zr": {"effective_coordination_number": 4.74, "oxygen_bond_angstrom": 2.047, "share_of_its_oxygens_on_Si": 0.09, "share_of_its_oxygens_on_Hf": 0.73}}, "Si_O_Si_bridges": 42, "oxygens_on_one_Si": 12, "O_O_bonds": 0}, "structure_from_the_learned_potentials": {"cell_angstrom": [10.5, 10.5, 29.0], "elements": "O O O O O Si O Si O O O O Si O Si O Si O Si O O O O Si O Si Si Si O Si O O O Si O Si Si O Si Si O O Si O O Si O Si O O O O O O O Si Si O O O O Si O O O O O O Si O O Si O Hf O O O O Hf Hf O O Hf O O Hf O O Hf O Hf O O O O O Hf O Hf O O O O O O O Hf O O O Hf Hf Hf O O Hf O Hf Hf O O O Hf Hf Hf O O O O O O Hf Hf Hf O O Hf O O O O O O Hf Sc O O O Sc Zr O O O O O O Sc O O Sc O Sc O Sc Zr", "tags": "000101110101011001100000000101101110000000101101110011000101111110111101122221211211221121212222121122221221211221121212221111222112111211111212111111111111111111111", "positions_angstrom": [[1.98, 3.914, 8.044], [7.871, 2.614, 8.162], [5.545, 5.747, 6.666], [5.232, 8.075, 10.592], [4.013, 0.08, 6.086], [2.776, 10.489, 14.866], [3.858, 6.125, 9.522], [1.097, 6.343, 11.427], [9.98, 6.447, 5.284], [1.863, 4.425, 16.886], [4.756, 4.007, 8.434], [2.018, 2.685, 12.576], [0.583, 4.335, 8.774], [7.23, 9.593, 9.915], [1.107, 2.288, 13.868], [0.914, 9.46, 9.024], [7.845, 2.907, 6.547], [4.55, 4.246, 18.161], [2.274, 10.119, 9.552], [8.814, 4.104, 6.026], [8.344, 1.584, 5.712], [6.611, 7.559, 8.343], [1.002, 4.284, 5.63], [5.262, 9.753, 6.702], [1.362, 9.98, 6.51], [8.335, 0.04, 6.234], [10.143, 5.045, 6.125], [6.224, 1.99, 12.695], [5.351, 8.254, 6.079], [0.42, 5.344, 14.273], [0.028, 1.132, 13.481], [2.798, 0.661, 8.338], [0.09, 7.582, 11.771], [7.948, 0.152, 10.904], [3.901, 4.517, 13.194], [9.176, 7.733, 5.923], [5.084, 4.227, 6.864], [10.095, 8.07, 7.22], [2.203, 3.553, 6.456], [0.196, 9.522, 7.575], [6.27, 3.27, 6.296], [4.989, 9.603, 8.289], [3.496, 3.244, 12.259], [9.394, 0.018, 7.489], [8.936, 1.144, 10.104], [4.503, 4.674, 9.842], [2.123, 1.965, 6.151], [3.72, 7.491, 10.367], [6.746, 3.61, 12.769], [5.897, 4.851, 10.626], [6.756, 10.362, 6.573], [8.835, 9.25, 5.305], [5.126, 7.889, 16.605], [6.777, 1.17, 11.419], [10.26, 2.956, 8.946], [2.582, 0.539, 6.738], [6.294, 7.138, 6.796], [3.068, 8.703, 9.594], [7.734, 7.048, 6.115], [7.776, 5.967, 12.096], [8.276, 3.714, 10.58], [7.244, 4.606, 11.479], [1.219, 5.443, 12.804], [2.676, 7.013, 11.577], [1.916, 0.054, 11.066], [10.331, 5.324, 7.727], [3.516, 3.735, 10.717], [0.845, 5.324, 10.146], [8.778, 2.616, 9.484], [6.096, 10.228, 16.379], [3.7, 4.014, 6.048], [6.006, 8.741, 9.295], [8.863, 2.378, 19.943], [1.87, 7.16, 22.188], [5.367, 0.477, 23.716], [0.119, 0.79, 21.889], [5.366, 3.284, 23.654], [5.383, 7.265, 19.537], [8.87, 1.91, 22.183], [7.045, 3.209, 19.492], [10.353, 0.061, 19.303], [1.867, 0.477, 23.711], [3.59, 8.243, 19.55], [6.659, 5.411, 16.136], [5.371, 8.537, 23.662], [5.371, 7.161, 22.192], [4.97, 7.002, 13.889], [7.32, 2.257, 17.787], [3.62, 9.826, 23.287], [10.097, 4.908, 18.633], [0.121, 9.828, 23.285], [4.632, 9.818, 19.024], [3.619, 0.791, 21.896], [8.87, 5.724, 23.713], [5.365, 5.723, 23.715], [7.124, 8.569, 21.71], [3.55, 3.056, 19.493], [0.119, 6.043, 21.893], [0.703, 8.643, 15.836], [3.325, 6.82, 18.047], [1.868, 5.724, 23.709], [3.619, 6.044, 21.893], [1.866, 3.284, 23.648], [7.119, 6.045, 21.9], [6.878, 1.222, 13.941], [3.613, 3.314, 21.698], [0.117, 4.573, 23.278], [7.817, 10.082, 18.714], [0.119, 8.564, 21.707], [1.714, 7.26, 20.094], [0.263, 3.26, 19.561], [3.615, 4.574, 23.279], [5.368, 1.909, 22.186], [8.513, 0.944, 15.914], [7.141, 5.1, 18.922], [7.121, 9.827, 23.291], [2.017, 9.444, 18.984], [1.868, 1.909, 22.18], [6.227, 9.165, 18.095], [1.873, 8.535, 23.657], [8.868, 3.285, 23.652], [0.114, 3.315, 21.695], [0.197, 8.659, 19.604], [5.411, 6.14, 17.658], [9.002, 0.905, 17.909], [9.894, 8.83, 14.37], [7.117, 3.318, 21.7], [7.12, 0.795, 21.902], [8.871, 8.536, 23.665], [0.108, 7.47, 17.685], [3.183, 1.956, 17.789], [7.118, 4.574, 23.284], [8.66, 6.346, 18.452], [1.605, 0.628, 18.033], [9.073, 7.379, 20.025], [8.874, 0.478, 23.713], [5.692, 4.872, 14.599], [1.855, 1.889, 20.004], [5.356, 2.298, 20.062], [9.444, 5.92, 14.254], [0.021, 10.165, 16.859], [3.628, 8.567, 21.706], [2.439, 9.9, 16.36], [8.871, 7.163, 22.193], [3.156, 6.239, 13.933], [5.281, 3.046, 15.337], [2.252, 1.586, 14.898], [4.048, 5.37, 15.641], [6.582, 1.598, 15.989], [1.595, 5.821, 18.151], [7.314, 7.466, 17.643], [2.007, 4.441, 19.635], [0.562, 3.705, 14.525], [4.62, 2.095, 12.524], [0.203, 2.171, 17.881], [4.258, 10.218, 14.353], [3.514, 3.495, 16.431], [1.788, 9.474, 14.023], [8.872, 9.936, 12.048], [8.76, 7.413, 13.115], [1.36, 6.493, 15.086], [8.612, 10.481, 14.197], [7.366, 8.73, 14.03], [0.578, 9.82, 12.349], [5.563, 8.749, 14.877]]}, "structure_after_r2SCAN": {"cell_angstrom": [10.5, 10.5, 29.0], "elements": "O O O O O Si O Si O O O O Si O Si O Si O Si O O O O Si O Si Si Si O Si O O O Si O Si Si O Si Si O O Si O O Si O Si O O O O O O O Si Si O O O O Si O O O O O O Si O O Si O Hf O O O O Hf Hf O O Hf O O Hf O O Hf O Hf O O O O O Hf O Hf O O O O O O O Hf O O O Hf Hf Hf O O Hf O Hf Hf O O O Hf Hf Hf O O O O O O Hf Hf Hf O O Hf O O O O O O Hf Sc O O O Sc Zr O O O O O O Sc O O Sc O Sc O Sc Zr", "tags": "000101110101011001100000000101101110000000101101110011000101111110111101122221211211221121212222121122221221211221121212221111222112111211111212111111111111111111111", "positions_angstrom": [[1.98, 3.914, 8.044], [7.871, 2.614, 8.162], [5.545, 5.747, 6.666], [5.181, 8.152, 10.574], [4.013, 0.08, 6.086], [2.867, 10.137, 14.566], [3.953, 6.085, 9.542], [1.171, 6.218, 11.413], [9.98, 6.447, 5.284], [2.16, 3.984, 16.428], [4.756, 4.007, 8.434], [2.032, 2.46, 12.365], [0.583, 4.335, 8.774], [7.343, 9.48, 9.755], [1.186, 1.978, 13.666], [0.914, 9.46, 9.024], [7.845, 2.907, 6.547], [4.823, 3.754, 17.936], [2.343, 10.024, 9.485], [8.814, 4.104, 6.026], [8.344, 1.584, 5.712], [6.611, 7.559, 8.343], [1.002, 4.284, 5.63], [5.262, 9.753, 6.702], [1.362, 9.98, 6.51], [8.335, 0.04, 6.234], [10.143, 5.045, 6.125], [6.188, 1.626, 12.551], [5.351, 8.254, 6.079], [0.581, 5.027, 14.187], [0.108, 0.828, 13.285], [2.798, 0.661, 8.338], [0.035, 7.33, 11.729], [8.023, 0.029, 10.764], [3.954, 4.123, 13.282], [9.176, 7.733, 5.923], [5.084, 4.227, 6.864], [10.095, 8.07, 7.22], [2.203, 3.553, 6.456], [0.196, 9.522, 7.575], [6.27, 3.27, 6.296], [4.989, 9.603, 8.289], [3.538, 2.995, 12.19], [9.394, 0.018, 7.489], [8.994, 1.095, 10.048], [4.564, 4.633, 9.861], [2.123, 1.965, 6.151], [3.707, 7.48, 10.289], [6.722, 3.217, 12.646], [5.984, 4.783, 10.605], [6.756, 10.362, 6.573], [8.835, 9.25, 5.305], [5.26, 7.545, 16.4], [6.757, 0.958, 11.201], [10.26, 2.956, 8.946], [2.582, 0.539, 6.738], [6.294, 7.138, 6.796], [3.049, 8.557, 9.329], [7.734, 7.048, 6.115], [7.553, 5.54, 12.541], [8.351, 3.662, 10.601], [7.22, 4.348, 11.528], [1.39, 5.276, 12.746], [2.633, 7.04, 11.46], [2.098, -0.149, 11.036], [10.331, 5.324, 7.727], [3.604, 3.68, 10.727], [0.882, 5.236, 10.134], [8.803, 2.573, 9.468], [6.178, 9.906, 16.161], [3.7, 4.014, 6.048], [6.004, 8.738, 9.274], [8.995, 1.918, 19.57], [1.994, 6.578, 21.828], [5.491, -0.105, 23.356], [0.243, 0.209, 21.529], [5.49, 2.702, 23.294], [5.421, 6.694, 19.358], [8.994, 1.328, 21.823], [7.139, 2.777, 19.186], [10.499, -0.431, 18.997], [1.991, -0.104, 23.351], [3.672, 7.728, 19.236], [7.062, 5.121, 15.922], [5.495, 7.956, 23.302], [5.494, 6.58, 21.832], [5.104, 6.662, 13.751], [7.462, 1.869, 17.501], [3.744, 9.244, 22.927], [10.273, 4.447, 18.209], [0.245, 9.246, 22.925], [4.713, 9.339, 18.819], [3.743, 0.21, 21.536], [8.994, 5.143, 23.353], [5.489, 5.142, 23.355], [7.247, 7.988, 21.35], [3.715, 2.551, 19.161], [0.243, 5.462, 21.534], [0.831, 8.294, 15.606], [3.464, 6.321, 17.719], [1.992, 5.142, 23.349], [3.743, 5.463, 21.533], [1.99, 2.703, 23.288], [7.243, 5.463, 21.54], [6.901, 0.772, 13.703], [3.737, 2.732, 21.338], [0.241, 3.992, 22.918], [7.938, 9.724, 18.455], [0.243, 7.983, 21.347], [1.813, 6.722, 19.731], [0.407, 2.836, 19.222], [3.739, 3.992, 22.92], [5.492, 1.328, 21.826], [8.653, 0.633, 15.653], [7.309, 4.663, 18.621], [7.245, 9.246, 22.932], [2.103, 8.886, 18.563], [1.992, 1.327, 21.82], [6.333, 8.828, 17.866], [1.996, 7.954, 23.297], [8.992, 2.704, 23.292], [0.238, 2.734, 21.335], [0.297, 8.139, 19.263], [5.585, 5.728, 17.433], [9.152, 0.52, 17.665], [9.989, 8.521, 14.166], [7.241, 2.737, 21.34], [7.243, 0.213, 21.542], [8.995, 7.955, 23.305], [0.186, 7.056, 17.327], [3.375, 1.512, 17.438], [7.241, 3.993, 22.924], [8.785, 5.87, 17.991], [1.766, 0.182, 17.772], [9.226, 6.786, 19.642], [8.998, -0.104, 23.353], [6.078, 4.67, 14.372], [2.002, 1.381, 19.652], [5.498, 1.745, 19.72], [9.625, 5.641, 14.239], [0.138, 9.806, 16.57], [3.752, 7.986, 21.346], [2.582, 9.516, 16.055], [8.994, 6.582, 21.833], [3.37, 5.843, 14.086], [5.609, 2.784, 15.072], [2.368, 1.234, 14.609], [4.474, 5.049, 15.605], [6.739, 1.258, 15.746], [1.727, 5.352, 17.708], [7.379, 7.118, 17.521], [2.167, 3.941, 19.182], [0.61, 3.38, 14.317], [4.592, 1.765, 12.36], [0.392, 1.737, 17.575], [4.348, 9.872, 14.052], [3.849, 3.077, 16.139], [1.862, 9.133, 13.749], [8.941, 9.772, 11.862], [8.855, 7.097, 13.127], [1.515, 6.141, 15.081], [8.722, 10.168, 13.978], [7.485, 8.403, 13.891], [0.635, 9.557, 12.157], [5.664, 8.464, 14.692]]}, "run_times": ["melt and quench of 2 cells with the learned potential PET-MAD, 64 runs (165 atoms): 1,986 to 4,777 s each on 4 vCPUs (AMD EPYC, Intel Xeon).", "r²SCAN relaxation, 128 runs (165 atoms): 116 to 967 s each on 16 vCPUs (AMD EPYC, Intel Xeon).", "HSE06 single point, 4 runs (165 atoms): 430 to 681 s each on 16 vCPUs (AMD EPYC)."]}